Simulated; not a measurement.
{"formula": "SrMgAg4Ga2", "space_group": "R-3m", "property": "relaxed structure and formation energy", "method": {"name": "r²SCAN", "program": "dft", "known_error": "On alloys and other crystals with few anions or none in our tests, it missed measured formation enthalpies by 0.05 eV per atom and volumes by 1.5% on average. Its competing phases and elements may have used any of our builds. Put on one zero, their energies agreed within 0.13 meV per atom in nine of ten, but about one magnetic run in fifty ended in another state."}, "notes": ["A learned potential took the relaxation's first steps, and DFT finished it. No distortion of lower symmetry was looked for, except any that an order of spins or orbitals brings, so the crystal may be unstable against one.", "The hull is built from a list of measured and predicted phases of these elements, in the same method. Most of those were relaxed by a learned potential and then loosely by DFT, which in a few left the potential's cell as it was.", "In our tests the cohesive energies of 22 transition metals missed by 0.4 eV per atom on average, and a compound carries its elements' errors in proportion.", "The states at the Fermi level are averaged over about 0.1 eV.", "A label such as Ag1 counts that element's sites, in the structure's order.", "The formation energy is relative to fcc Sr (ferromagnetic in r²SCAN, unlike the real metal; the moments lower that metal by about 8 meV per Sr atom), hcp Mg, fcc Ag and α-Ga.", "Our list of phases has no other structure of this formula, so none was compared."], "values": {"formation_energy_eV_per_atom": -0.165, "energy_above_hull_meV_per_atom": 126, "cohesive_energy_eV_per_atom": 2.75, "band_gap_eV": 0.0, "states_at_fermi_level_per_eV_per_atom": 0.36, "unenhanced_sommerfeld_coefficient_mJ_per_K2_per_mol_of_atoms": 0.86, "density_g_per_cm3": 6.9, "volume_Å3_per_atom": 20.54, "magnetic_order": "none", "dimensions_of_bonding": 3, "is_polar": false, "nearest_neighbours_Å": {"Mg–Ag": 2.63, "Ag–Ga": 2.66, "Sr–Ag": 3.29}, "neighbours": {"Sr": "8 Ag (6 at 3.29 and 2 at 3.67 Å) and 6 Ga at 3.62 Å", "Mg": "8 Ag (2 at 2.63 and 6 at 2.78 Å) [cube]", "Ag1": "3 Mg at 2.78 Å, 4 Ga (3 at 2.86 and 1 at 3.07 Å), 6 Ag (3 at 3.11 and 3 at 3.24 Å) and 1 Sr at 3.67 Å", "Ag2": "1 Mg at 2.63 Å, 3 Ga at 2.66 Å, 3 Ag at 3.11 Å and 3 Sr at 3.29 Å", "Ga": "7 Ag (3 at 2.66, 3 at 2.86 and 1 at 3.07 Å), 3 Mg at 3.36 Å and 3 Sr at 3.62 Å"}, "lowest_mixture_of_other_formulas": [{"formula": "Mg3Ag13", "space_group": "P4mm", "share_of_atoms": 0.5, "formation_energy_eV_per_atom": -0.098, "structure_is_by_analogy": true}, {"formula": "SrGa2", "space_group": "P6/mmm", "share_of_atoms": 0.375, "formation_energy_eV_per_atom": -0.602, "structure_is_from": "the Materials Project"}, {"formula": "MgAg3", "space_group": "Cmcm", "share_of_atoms": 0.125, "formation_energy_eV_per_atom": -0.13, "structure_is_by_analogy": true}], "energy_above_that_mixture_meV_per_atom": 126}, "structure": {"cell": {"a": 4.529, "c": 27.755}, "sites": [["Sr", "3a", 0, 0, 0], ["Mg", "3b", 0, 0, 0.5], ["Ag", "6c", 0, 0, 0.1323], ["Ag", "6c", 0, 0, 0.4051], ["Ga", "6c", 0, 0, 0.243]], "relaxed_in": "r²SCAN", "before_relaxation": {"source": "a calculated one from the Alexandria database", "space_group": "R-3m", "cell": {"a": 4.623, "c": 27.237}, "sites": [["Sr", "3a", 0, 0, 0], ["Mg", "3b", 0, 0, 0.5], ["Ag", "6c", 0, 0, 0.1312], ["Ag", "6c", 0, 0, 0.4026], ["Ga", "6c", 0, 0, 0.2429]]}}, "notes_on_the_results": {"notes": ["No lower state came from starting with parallel spins."]}, "run_times": {"relaxation_and_ground_state": ["The learned potential PET-MAD, first guess at the structure, which DFT may not use (8 atoms): 9 s on 4 vCPUs (AMD EPYC).", "r²SCAN single point, 5 runs (8 atoms): from 10 s (50 k-points, spin-polarised) to 21 s (578 k-points) on 4 vCPUs (Intel Xeon), summing to 70 s.", "r²SCAN relaxation (8 atoms, 256 k-points, 8 steps): 41 s on 4 vCPUs (Intel Xeon).", "r²SCAN relaxation (8 atoms, 578 k-points, 5 steps): 14 s on 16 vCPUs (Intel Xeon).", "r²SCAN single point with band energies (8 atoms, 338 k-points, bands at 156 k-points): 14 s on 16 vCPUs (Intel Xeon).", "Together these used 15 vCPU-minutes."]}}